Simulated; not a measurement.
{"formula": "Sr2Cu(BO3)2", "space_group": "P2_1/c", "property": "magnetic ground state among collinear orders", "method": {"name": "r²SCAN", "program": "dft", "known_error": "On insulators without a U in our tests, it told rightly whether a magnet has a net moment or is an antiferromagnet in 124 of 135, missed measured ordered moments by 0.4 μB on average, and gave an order to 9 of 22 that really have none."}, "notes": ["The moments are spins alone, and a site's is that within a sphere whose radius is about 0.4 of its atom's shortest bond.", "A label such as O1 counts that element's sites, in the structure's order."], "caution": "Some of these results are doubtful; see the notes after them.", "values": {"magnetic_order": "ferromagnetic", "kind_of_order_is_decided_in_this_method": false, "net_moment_μB_per_formula_unit": 1.0, "magnetisation_T": 0.086, "site_moments_μB": {"Cu": 0.66, "O1": 0.07, "O2": 0.06}, "list_of_orders": [{"order": "spins opposed in none of the Cu–Cu pairs at 5.34 Å, all at 5.73 Å and none at 6.01 Å", "energy_meV_per_magnetic_atom": -0.2}, {"order": "parallel spins", "energy_meV_per_magnetic_atom": 0}, {"order": "spins opposed in half of the Cu–Cu pairs at 5.34 Å, none at 5.73 Å and all at 6.01 Å", "energy_meV_per_magnetic_atom": 0.9}, {"order": "spins opposed in half of the Cu–Cu pairs at 5.34 Å, all at 5.73 Å and all at 6.01 Å", "energy_meV_per_magnetic_atom": 0.9}, {"order": "spins opposed in all of the Cu–Cu pairs at 5.34 Å, none at 5.73 Å and none at 6.01 Å", "energy_meV_per_magnetic_atom": 1.9}]}, "structure": {"cell": {"a": 5.729, "b": 8.821, "c": 6.011, "beta": 116.66}, "sites": [["Sr", "4e", 0.3287, 0.1048, 0.6614], ["Cu", "2a", 0, 0, 0], ["B", "4e", 0.1971, 0.7481, 0.3395], ["O", "4e", 0.0353, 0.1865, 0.1853], ["O", "4e", 0.2059, 0.5941, 0.8186], ["O", "4e", 0.4114, 0.6631, 0.3844]], "relaxed_in": "r²SCAN", "starting_structure": "a measured one from the Crystallography Open Database"}, "ground_state": {"method": "r²SCAN", "program": "dft", "energy_above_hull_meV_per_atom": 0}, "notes_on_the_results": {"notes": ["By their coarse meshes of k-points, the list's energies can be several meV off.", "The magnetic order is undecided, since the lowest states are too close to rank with confidence. One of them has opposed spins and no net moment, and the values are for another.", "No state is clearly lower than this one, of those found from nine collinear starts. The list's distances and energies, per Cu, are from rougher runs with fewer k-points, on the structure relaxed from parallel spins. With the full k-points, and relaxed only where that promised a gain, the best other state lies 0.2 meV per Cu lower. That is so slight that parallel spins are shown by convention. The gap depends on the order: in r²SCAN and on the same k-points, another state, with opposed spins and no net moment, has a gap that is 0.13 eV wider. In the rougher runs, an opposed order at +1.9 meV per Cu has a gap in r²SCAN that is 0.19 eV wider than parallel spins'. The list leaves out further states, from +0.9 up.", "Without a U, the gap in r²SCAN of a compound with moments on an open d shell can be several times too narrow."]}}